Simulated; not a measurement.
{"formula": "CaB2C2", "space_group": "I4/mcm", "property": "point defect", "of": {"defect": "Si on B's site"}, "method": {"name": "HSE06 supercell at one k-point, with the atoms held where r²SCAN left them after a search in PBEsol, and corrected for its size", "program": "VASP 6.6.1, with our DFT code for the band gap and the permittivities, and pydefect 0.10.1 for the correction", "known_error": "Twenty donors' levels were 0.13 eV from measured ones on average, but the eight deeper than 0.1 eV were 0.3 off and the worst 1.2."}, "notes": ["Charges from +1 to −1 were calculated, in a supercell of 80 atoms whose images lie 10.6 Å apart. There, at one mean-value k-point, away from Γ, VASP relaxed eight defect structures with PBEsol, and then, with r²SCAN, the best at each charge that the defect held. A relaxation stops, often at its first step in the second functional, once it is predicted to gain under 4 meV more in the first or 8 meV in the second, and that gain is counted. One that runs out of steps may have up to 50 meV left. The size correction (after Kumagai and Oba) uses a static permittivity of 16 to 20 by axis.", "Only the nearest neighbours are listed, so longer bonds may be left out.", "A shallow level's depth isn't the hybrid's own, since the model takes its mass and permittivity from the study in r²SCAN."], "caution": "Some of these results are doubtful; see the notes after them.", "values": {"host_band_gap_eV": 1.0, "stable_charges": [1, 0], "transition_levels": [{"charges": "+1/0", "above_valence_band_eV": 0.97, "below_conduction_band_eV": 0.03, "kind": "shallow donor"}]}, "structure": {"cell": {"a": 5.346, "c": 7.391}, "sites": [["Ca", "4a", 0, 0, 0.25], ["B", "8h", 0.1385, 0.6385, 0], ["C", "8h", 0.3404, 0.8404, 0]], "relaxed_in": "r²SCAN", "starting_structure": "a calculated one from the Materials Project"}, "ground_state": {"method": "r²SCAN", "program": "our DFT code", "energy_above_hull_meV_per_atom": 0, "magnetic_order": "none"}, "notes_on_the_results": {"notes": ["VASP then ran HSE06 on two of the defect's structures and on the perfect cell, with the atoms held. Those are the states that were stable in r²SCAN or might become so, and the hybrid hasn't tested any other charge. The valence-band top is the perfect cell's highest level, moved by r²SCAN's step from its k-point to the true top, and the gap of 1.0 eV is HSE06's by our DFT code.", "As the Fermi level rises through the gap, the defect's charge goes from +1 to 0. (+1/0) is shallow: no deeper state of its electron was found, and a hydrogen-like model with a calculated band mass of 0.64 free-electron masses binds it by roughly 0.025 eV. No negative state was found to be stable in the gap.", "Counting from the valence-band top, the study from r²SCAN's energies, in the same gap, has (+1/0) shallow, about 0.025 eV from the conduction-band bottom by a hydrogen-like model.", "At a charge of +1, it has 3 C at 1.69 to 1.73 Å, where B had 3 C at 1.53 to 1.60 Å.", "In HSE06 some of the charge is in a band at a charge of 0, so that state is left out.", "At a charge of −1 the extra electrons spread widely from each of the search's usual starting structures that settled in PBEsol, whose conduction band lies too low. So four distorted starting structures were relaxed again at a k-point where that band lies 0.34 eV higher. None gave a settled structure with those electrons localised in the gap. A DX centre isn't ruled out.", "These further numbers aren't settled. A state at a charge of 0 isn't counted, since some of the charge is in a band. If it is counted, then by HSE06's own states, at +1 and 0, (+1/0) lies 0.11 eV inside the conduction band. The energy of so spread an electron depends on the cell. At its one k-point, the perfect crystal's lowest empty level lies 0.49 eV above the conduction-band bottom, and the electron gains up to 0.15 eV by exchange with itself.", "The remaining notes are on the crystal's structure and ground state.", "At its size, the gap in r²SCAN is typically 20 to 40% too narrow, by our tests, and can be under half the real one."]}, "run_times": {"this_property": ["Our DFT code, r²SCAN single point (10 atoms, 5×5×5 k-mesh): 6 s on 4 vCPUs (AMD EPYC).", "Our DFT code, HSE06 single point with band energies (10 atoms, 5×5×5 k-mesh, bands at 6 k-points): 40 s on 16 vCPUs (AMD EPYC).", "Our DFT code, r²SCAN single point with band energies (10 atoms, 6×6×6 k-mesh, bands at 4 k-points): 8 s on 4 vCPUs (AMD EPYC).", "Our DFT code, r²SCAN DFPT Γ-point phonons, permittivity and Born charges with their ground state (10 atoms, 192 k-points, 9×9×9 k-mesh for the density and further k-points of its own for the field's response): 22 s on 16 vCPUs (AMD EPYC).", "pydefect, finite-size charge corrections, 8 runs: 2 to 3 s each on 4 vCPUs (AMD EPYC), summing to 17 s.", "Its runs, timed or not, include those on the perfect crystal, and the semilocal search for the defect's structures."]}}